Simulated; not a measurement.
{"formula": "C11H9ClO4", "space_group": "P2_1", "property": "band gap", "method": {"name": "HSE06, without phonons or spin–orbit coupling, but for the values that name the coupling", "program": "dft", "known_error": ""}, "notes": ["Coordinates of k are in the reciprocal axes of the conventional cell."], "values": {"band_gap_eV": 2.93, "gap_type": "direct", "valence_top_at": "zone-boundary point k = (0, 0, 0.5)", "conduction_bottom_at": "zone-boundary point k = (0, 0, 0.5)", "least_direct_gap_eV": 2.93, "band_gap_with_spin_orbit_eV": 2.93}, "structure": {"cell": {"a": 3.7, "b": 11.009, "c": 11.633, "beta": 94.69}, "sites": [["C", "2a", 0.0393, 0, 0.1014], ["C", "2a", 0.0576, 0.3999, 0.8373], ["C", "2a", 0.0823, 0.5027, 0.0149], ["C", "2a", 0.1479, 0.263, 0.7003], ["C", "2a", 0.2613, 0.3056, 0.8891], ["C", "2a", 0.2857, 0.408, 0.0696], ["C", "2a", 0.3389, 0.9043, 0.6085], ["C", "2a", 0.4023, 0.0627, 0.4765], ["C", "2a", 0.3749, 0.3048, 0.0041], ["C", "2a", 0.4222, 0.8609, 0.7276], ["C", "2a", 0.3948, 0.4281, 0.1898], ["H", "2a", 0.0572, 0.6975, 0.3322], ["H", "2a", 0.0132, 0.5799, 0.0666], ["H", "2a", 0.1134, 0.0697, 0.4514], ["H", "2a", 0.2046, 0.0719, 0.1413], ["H", "2a", 0.3497, 0.2789, 0.6386], ["H", "2a", 0.3164, 0.5164, 0.2207], ["H", "2a", 0.5263, 0.0017, 0.4173], ["H", "2a", 0.463, 0.731, 0.9586], ["H", "2a", 0.5292, 0.1517, 0.4774], ["O", "2a", 0.024, 0.8764, 0.276], ["O", "2a", 0.1766, 0.8455, 0.5323], ["O", "2a", 0.3228, 0.2198, 0.8077], ["O", "2a", 0.4625, 0.0174, 0.5928], ["Cl", "2a", 0.2646, 0.7157, 0.7494]], "relaxed_in": "r²SCAN+rVV10", "starting_structure": "a measured one from the Crystallography Open Database"}, "ground_state": {"method": "r²SCAN+rVV10", "program": "dft", "energy_above_hull_meV_per_atom": 302, "band_gap_eV": 2.24, "magnetic_order": "none"}, "notes_on_the_results": {"notes": ["Spin–orbit coupling doesn't change the gap in r²SCAN on this structure, and so is taken not to change HSE06's.", "The remaining notes are on the crystal's structure and ground state.", "Its volume ends 8% smaller than in the measured structure from which it began. The calculation leaves out thermal and zero-point expansion."]}, "run_times": {"this_property": ["HSE06 single point with band energies (50 atoms, 24 k-points, bands at 4 k-points): 42 s on 16 vCPUs (AMD EPYC).", "r²SCAN single point, 2 runs (50 atoms): 8 s (24 k-points) and 45 s (90 k-points) on 16 vCPUs.", "r²SCAN single point with band energies, 2 runs (50 atoms, 24 k-points): 12 s (bands at 13 k-points) and 24 s (bands at 65 k-points) on 16 vCPUs (AMD EPYC).", "r²SCAN+SOC single point with band energies (50 atoms, 24 k-points, with a search for the band edges over many further k-points): 88 s on 16 vCPUs (AMD EPYC).", "Together these used 58 vCPU-minutes.", "Of these, the runs added for a study of the band edges with spin–orbit coupling (methods run: r²SCAN, r²SCAN+SOC) used 47 vCPU-minutes.", "A calculation may also rest on runs that weren't added for it."]}}